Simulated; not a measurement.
{"formula": "Cs2AgTaSe4", "space_group": "Fddd", "property": "Bader charges", "method": {"name": "r²SCAN+rVV10, with Bader's analysis of the density", "program": "our DFT code", "known_error": "In our tests on over 100 crystals, our DFT code's and VASP's mean charges of an element differed by 0.01 e in the median, and by about 0.3 e at most, in perchlorates, where our DFT code's match a calculation with all the electrons."}, "notes": ["A Bader charge is not an oxidation state: in a salt it's usually smaller, and in an alloy it also counts how the atoms share the space.", "Our own script averages the atoms' charges, and gives any maximum of the density on a bond between two like atoms of a non-metal or metalloid to those atoms.", "The values leave out spin–orbit coupling.", "The remaining notes are on the crystal's structure and ground state.", "r²SCAN+rVV10 puts Cu's and Ag's filled d levels too high, so such a compound's gap is typically 0.6 to 1.1 eV too narrow, and can close."], "values": {"mean_charges_e": {"Cs": 0.81, "Ag": 0.22, "Ta": 1.79, "Se": -0.91}, "mean_basin_volumes_Å3": {"Cs": 39.2, "Ag": 23.0, "Ta": 15.6, "Se": 39.7}}, "structure": {"origin_choice": 2, "cell": {"a": 6.113, "b": 14.414, "c": 25.081}, "sites": [["Cs", "16g", 0.125, 0.125, 0.4442], ["Ag", "8a", 0.125, 0.125, 0.125], ["Ta", "8b", 0.125, 0.125, 0.625], ["Se", "32h", 0.0949, 0.2764, 0.9315]], "relaxed_in": "r²SCAN+rVV10", "starting_structure": "a calculated one, made by putting other elements into a structure from the Materials Project or the Crystallography Open Database and relaxing it with the learned potential PET-OMat"}, "ground_state": {"method": "r²SCAN+rVV10", "program": "our DFT code", "energy_above_hull_meV_per_atom": 0, "magnetic_order": "none"}, "notes_on_the_results": {"notes": ["The remaining notes are on the crystal's structure and ground state.", "An estimate puts this formula's other structure higher. It rests on a stored DFT result in our DFT code's r²SCAN, shifted by a fit to the scale of our DFT code's r²SCAN+rVV10. Only the shift depends on a structure that a learned potential relaxed."]}, "run_times": {"this_property": ["Our DFT code, r²SCAN+rVV10 single point with Bader charges (16 atoms, 80 k-points): 19 s on 16 vCPUs (Intel Xeon)."]}}